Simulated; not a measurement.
{"formula": "Pd2AuBi2", "space_group": "Immm", "property": "electric field gradients and quadrupole couplings", "method": {"name": "r²SCAN", "program": "our DFT code", "known_error": "These runs use's own PAW data, which differ from the ground state's."}, "notes": ["Spin–orbit coupling is left out, which can move the gradients at and beside Au and Bi. In our tests it moved some heavy elements' by next to nothing, and Bi's in Bi₂Se₃ by over half."], "caution": "Some of these results are doubtful; see the notes after them.", "structure": {"cell": {"a": 3.941, "b": 6.546, "c": 8.188}, "sites": [["Pd", "4g", 0, 0.2879, 0], ["Au", "2b", 0, 0.5, 0.5], ["Bi", "4i", 0, 0, 0.2929]], "relaxed_in": "r²SCAN", "starting_structure": "a calculated one from the Alexandria database"}, "values": {"sites": {"Pd": {"Vzz_1e21_V_per_m2": -4.72, "asymmetry": 0.67, "isotope": "105Pd", "quadrupole_coupling_size_MHz": 75.3, "highest_NQR_line_MHz": 21.0}, "Au": {"Vzz_1e21_V_per_m2": 15.0, "asymmetry": 0.09, "isotope": "197Au", "quadrupole_coupling_size_MHz": 199, "highest_NQR_line_MHz": 99.4}, "Bi": {"Vzz_1e21_V_per_m2": 6.39, "asymmetry": 0.11, "Vzz_axis": "along b", "isotope": "209Bi", "quadrupole_coupling_size_MHz": 65.2, "highest_NQR_line_MHz": 10.9}}}, "ground_state": {"method": "r²SCAN", "program": "our DFT code", "energy_above_hull_meV_per_atom": 84, "magnetic_order": "none"}, "notes_on_the_results": {"notes": ["The gradients are for atoms at rest. Vzz is the tensor's principal value of largest size. A coupling is the size of eQVzz/h, for the isotope's tabulated quadrupole moment Q (Stone, IAEA, INDC(NDS)-0833, 2021, and for Bi arXiv:2503.19488).", "By Löwdin's projections in our DFT code, Bi's p orbital along the axis of Vzz holds 1.02 electrons, and the two across it 1.04 each on average. These counts move charge from anions to cations, so they compare only between sites with like neighbours, and to about 0.03 electron. In our tests an imbalance of under 0.2 electron followed the gradient poorly.", "The gradient at Pd is what is left of large parts that cancel. In our repeats of gradients over 0.3 × 10²¹ V/m² that passed our other checks, our DFT code's and VASP's sizes differed by over a quarter at 3 of 36 sites of Pd.", "The gradient at Au is less sure than the known error says. Those of linear gold(I) were 11 to 38% too small, and those of square-planar gold(III) up to 1.9 mm/s off, most of all where the measured one is near zero.", "At Pd and Au, a coarser mesh of k-points may change the gradient by up to a quarter, or by 0.04 × 10²¹ V/m² where it is small."]}, "run_times": {"this_property": ["Our DFT code, r²SCAN single point with electric field gradients (5 atoms, 4,608 k-points): 2.4 min on 4 vCPUs (Intel Xeon).", "Our DFT code, r²SCAN single point with electric field gradients on a coarser k-mesh as a check (5 atoms, 1,728 k-points): 65 s on 4 vCPUs (Intel Xeon).", "Our DFT code, r²SCAN single point (5 atoms, 864 k-points): 33 s on 4 vCPUs (Intel Xeon).", "Together these used 16 vCPU-minutes."]}}